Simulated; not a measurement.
{"formula": "VMnPtGa", "space_group": "F-43m", "property": "magnetic ground state among collinear orders", "method": {"name": "r²SCAN", "program": "dft", "known_error": "On metals of V to Ni other than oxides and halides in our tests, it told rightly whether a magnet has a net moment or is an antiferromagnet in 82 of 96, made strong magnets' net moments 14% too large on average, and gave moments to 13 of 22 that have no magnetic order. Its competing phases and elements may have used any of our builds. Put on one zero, their energies agreed within 0.13 meV per atom in nine of ten, but about one magnetic run in fifty ended in another state."}, "notes": ["The moments are spins alone, and a site's is that within a sphere whose radius is about 0.4 of its atom's shortest bond.", "The values with spin–orbit coupling rest on a further run, with no atom moved and the spins started along c. All the others leave it out.", "The polarisation is averaged over about 0.1 eV.", "Moments that are too large can reverse the polarisation's sign, as they do in iron.", "In our tests r²SCAN made most magnetic metals' net moments too large, a few by over half. A weak moment can be several times too large, and even a large one may not be real."], "caution": "Some of these results are doubtful; see the notes after them.", "structure": {"cell": {"a": 6.126}, "sites": [["V", "4a", 0, 0, 0], ["Mn", "4c", 0.25, 0.25, 0.25], ["Pt", "4b", 0.5, 0.5, 0.5], ["Ga", "4d", 0.75, 0.75, 0.75]], "relaxed_in": "r²SCAN", "starting_structure": "a calculated one from the Alexandria database"}, "values": {"magnetic_order": "ferrimagnetic", "kind_of_order_is_decided_in_this_method": true, "net_moment_μB_per_formula_unit": 1.17, "magnetisation_T": 0.24, "site_moments_μB": {"V": -2.27, "Mn": 3.66, "Pt": 0.14}, "spin_polarisation_at_fermi_level_percent": 55, "with_spin_orbit": {"sizes_of_spin_moments_μB": {"V": 2.27, "Mn": 3.65}, "net_spin_moment_μB_per_formula_unit": 1.18}, "without_it_on_the_same_k_points": {"sizes_of_spin_moments_μB": {"V": 2.27, "Mn": 3.66}, "net_spin_moment_μB_per_formula_unit": 1.17}, "list_of_orders": [{"order": "the ground state's order (spins opposed in all of the Mn–V pairs at 2.68 Å, none of the V–V pairs at 4.38 Å and none of the Mn–Mn pairs at 4.38 Å)", "energy_meV_per_magnetic_atom": -362}, {"order": "spins opposed in 3/4 of the Mn–V pairs at 2.68 Å, half of the V–V pairs at 4.38 Å and half of the Mn–Mn pairs at 4.38 Å", "energy_meV_per_magnetic_atom": -248}, {"order": "spins opposed in half of the Mn–V pairs at 2.68 Å, none of the V–V pairs at 4.38 Å and 2/3 of the Mn–Mn pairs at 4.38 Å", "energy_meV_per_magnetic_atom": -130}, {"order": "parallel spins", "energy_meV_per_magnetic_atom": 0}]}, "ground_state": {"method": "r²SCAN", "program": "dft", "energy_above_hull_meV_per_atom": 0}, "notes_on_the_results": {"notes": ["By their coarse meshes of k-points, the list's energies can be several meV off.", "Spins are opposed in all of the Mn–V pairs at 2.65 Å.", "This is the lowest state found from seven collinear starts. The list's distances and energies, per V or Mn atom, are from rougher runs with fewer k-points, on the structure relaxed from parallel spins. With the two compared states relaxed and with the full k-points, this state lies 382 meV per V or Mn atom below parallel spins. The list leaves out further states, from −113 up."]}}